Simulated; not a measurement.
{"material": "amorphous ZrO₂", "defect": "Hf in place of Zr", "method": "These results are calculated by density functional theory, in the hybrid HSE06 unless a key names another functional. The film is modelled by 6 periodic cells, with no surface, which were chosen from 12 for a low energy and a wide gap. First the learned potential PET-MAD-S 1.6 quenched them from the melt at about 70 K/ps, with springs to keep hot anions from pairing. r²SCAN then aged each by keeping whichever of over 100 local disturbances lowered it, and r²SCAN+rVV10 relaxed it to zero stress. Plain r²SCAN then relaxed its atoms once more. Each site is a random Zr atom of a cell. The film only relaxes about the defect, and isn't melted or annealed with it, so an impurity that was there during growth may be bonded otherwise. Our plane-wave PAW DFT code relaxed each charge at fixed volume and spin, first in r²SCAN (500 eV) from distorted starts and from the neighbouring charges' structures, and then in HSE06 (450 eV) from the best of those, at Γ. Spin–orbit coupling and zero-point motion are left out. Charged cells have Kumagai and Oba's correction, and vertical levels that of Gake et al., both in our own code, with the film's dielectric constants from perturbation theory in r²SCAN, at Γ in one to three of its cells.", "known_error": "In our tests, mostly on vacancies, H and main-group guests in oxides and nitrides, a site's thermodynamic level in HSE06 moved by 0.05 eV in VASP at the same structures (root mean square), by 0.2 in a cell four times as large, and by 0.2 with 60% more starts, which moved a mean of six sites by 0.1. Most hardly moved, and a few by 1 eV or more. Those starts moved HSE06's vertical levels by 0.4 eV, and formation energies in both HSE06 and r²SCAN by 0.2, apart from two sites in Si₃N₄. Where we compared them, HSE06's gaps of such cells lay from about 1.5 eV under measured ones (SiO₂ and AlN) to about 1 over (Nb₂O₅), so whether a level near an edge is in a real film's gap isn't settled.", "check_against_measurements": "In HSE06, eleven vertical levels in amorphous oxides were 0.9 eV from measured absorption, photoemission and detrapping energies (root mean square), which misses our bar of 0.6, though an absorption also has the attraction that these leave out. The error in a change was 1.2 eV, against 2.1 for predicting none. HSE06's thermodynamic levels in two silicate glasses failed against redox potentials in melts: under 80% of pairs were in order, and changes were worse than predicting none. A melt compensates each charge and these cells don't, and the errors follow the defect's charge, by about 1 eV for each unit.", "definitions": "A level is the Fermi level at which two relaxed charges are equal in energy, whatever barrier lies between them. A vertical level keeps the atoms of its first charge, and has no attraction between electron and hole. Each method's edges are its own highest filled and lowest empty levels of the same cell with nothing added. They can be tail states, and they and the film's own traps can lie on the miscoordinated atoms that a fast quench leaves. U is the level at which a charge gains an electron less that at which it loses one. It is given only at sites where every carrier is on or beside the defect, and the spin on the Hf changes in both steps with no bond between anions made or broken, so its mean needn't be the difference of the mean levels. A carrier counts as spread if under about half of it lies in a sphere of 15 atoms' volume. So small a cell can't hold a shallow, hydrogen-like state. A state with no unpaired electron is spin-restricted. Each method has its own state of each charge, which is the lowest that it found, except that one with a spread carrier has to be 0.7 eV lower to count, and one with a carrier trapped elsewhere 0.5 eV. Charges that weren't tried can be lower, as the film itself can trap further carriers. A bond is any contact within 0.45 Å of the covalent radii's sum that no third atom bridges at over 80°. Formation energies have the Fermi level at the method's own valence edge, and exchange atoms with hcp Hf and ω-Zr. They leave out what the glass itself gained, where undoing the defect shows a gain. If the Hf held all the change, its formal valence would be the charge plus 4. An atom's spin or share is that in its Voronoi cell.", "charges_tried": ["+1", "0", "−1"], "site": "6 of 6", "place_angstrom": [1.01, 6.73, 1.73], "bonds_of_the_Zr_that_was_there_in_r2scan": "O at 2.05, O at 2.07, O at 2.09, O at 2.10, O at 2.15, O at 2.23 Å", "the_host_cells_atoms_by_number_of_bonds_in_r2scan": {"O": {"2": 3, "3": 46, "4": 23}, "Zr": {"5": 1, "6": 15, "7": 19, "8": 1}}, "structure_before_relaxing_made_from_the_r2scan_host": {"lattice_angstrom": [[10.994, 0.081, 0.074], [0.081, 10.905, 0.126], [0.074, 0.126, 11.398]], "positions_angstrom": {"O1": [4.86, 6.27, 2.72], "O2": [1.33, 9.78, 9.16], "O3": [1.56, 4.63, 2.19], "O4": [8.63, 9.08, 5.44], "O5": [1.15, 8.59, 0.86], "O6": [3.17, 3.55, 7.18], "O7": [1.29, 1.63, 1.76], "O8": [3.25, 0.79, 4.55], "O9": [8.78, 1.88, 11.35], "O10": [1.94, 6.89, 8.3], "O11": [4.23, 0.2, 7.14], "O12": [4.74, 4.0, 4.58], "O13": [1.36, 8.25, 5.72], "O14": [10.68, 7.02, 3.38], "O15": [9.12, 9.49, 0.29], "O16": [6.85, 5.17, 5.95], "O17": [9.93, 2.84, 2.06], "O18": [4.96, 5.86, 8.53], "O19": [7.55, 9.6, 9.31], "O20": [2.74, 5.62, 5.71], "O21": [7.05, 10.8, 6.62], "O22": [7.15, 7.21, 10.56], "O23": [6.08, 8.7, 4.34], "O24": [2.41, 1.27, 8.63], "O25": [8.53, 10.79, 3.04], "O26": [8.61, 3.41, 7.22], "O27": [5.68, 0.13, 3.44], "O28": [7.58, 5.42, 1.07], "O29": [0.25, 1.06, 4.26], "O30": [7.29, 3.99, 10.38], "O31": [9.87, 10.48, 9.27], "O32": [3.7, 9.11, 5.3], "O33": [3.99, 8.4, 8.26], "O34": [10.1, 6.32, 1.08], "O35": [4.88, 6.81, 5.82], "O36": [9.74, 4.17, 11.08], "O37": [2.22, 6.03, 0.09], "O38": [5.79, 3.35, 7.77], "O39": [5.4, 1.76, 5.48], "O40": [8.26, 4.4, 3.23], "O41": [3.13, 10.69, 11.05], "O42": [10.56, 3.95, 4.82], "O43": [4.65, 7.76, 10.76], "O44": [3.84, 3.52, 2.21], "O45": [0.65, 4.57, 8.17], "O46": [1.56, 3.14, 10.99], "O47": [7.77, 1.54, 8.84], "O48": [0.28, 0.12, 0.01], "O49": [0.97, 2.34, 6.91], "O50": [8.19, 2.13, 5.07], "O51": [9.76, 0.25, 6.69], "O52": [10.43, 7.45, 10.1], "O53": [6.68, 10.76, 0.66], "O54": [9.17, 5.47, 8.89], "O55": [4.88, 5.27, 11.4], "O56": [10.93, 6.08, 6.26], "O57": [7.51, 7.74, 2.2], "O58": [3.2, 4.48, 9.71], "O59": [2.13, 3.36, 4.54], "O60": [9.99, 8.19, 7.39], "O61": [2.49, 6.91, 3.2], "O62": [8.65, 6.5, 4.8], "O63": [4.62, 2.54, 10.69], "O64": [10.85, 9.64, 4.29], "O65": [10.77, 2.22, 9.39], "O66": [2.59, 9.57, 2.97], "O67": [6.43, 2.47, 2.07], "O68": [5.2, 10.3, 9.78], "O69": [3.85, 0.82, 1.68], "O70": [1.78, 10.8, 6.7], "O71": [5.13, 8.7, 1.71], "O72": [6.96, 8.06, 7.41], "Zr73": [1.81, 3.17, 8.94], "Zr74": [4.86, 4.76, 6.45], "Zr75": [8.81, 6.31, 2.68], "Zr76": [0.59, 2.77, 3.28], "Zr77": [10.78, 2.15, 0.3], "Zr78": [8.27, 11.0, 10.63], "Zr79": [2.06, 10.68, 1.35], "Zr80": [8.59, 9.63, 7.56], "Zr81": [4.85, 0.69, 11.36], "Zr82": [5.99, 8.37, 9.26], "Zr83": [1.09, 4.3, 6.12], "Zr84": [8.92, 3.3, 9.26], "Zr85": [5.31, 10.55, 5.5], "Zr86": [2.97, 1.64, 6.38], "Zr87": [1.74, 10.13, 4.79], "Zr88": [10.83, 6.56, 8.28], "Zr89": [9.38, 0.24, 4.6], "Zr90": [4.16, 8.17, 3.35], "Zr91": [8.58, 4.17, 5.24], "Zr92": [4.9, 2.08, 3.3], "Zr93": [6.91, 7.29, 5.61], "Zr94": [7.09, 1.93, 6.89], "Zr95": [8.93, 6.11, 10.81], "Zr96": [6.99, 9.75, 2.47], "Zr97": [0.28, 0.51, 7.99], "Zr98": [10.95, 9.33, 10.79], "Zr99": [10.35, 7.87, 5.25], "Zr100": [8.01, 3.36, 1.32], "Zr101": [3.33, 10.3, 8.94], "Zr102": [2.94, 4.11, 0.49], "Zr103": [3.01, 7.53, 6.56], "Zr104": [3.26, 4.99, 3.58], "Zr105": [5.44, 4.09, 9.67], "Zr106": [3.37, 6.56, 9.74], "Zr107": [5.81, 6.78, 0.9], "Hf108": [1.01, 6.73, 1.73]}}, "gap_in_hse06_ev": 5.24, "gap_in_r2scan_ev": 4.07, "levels": [{"charges": "+1/0", "above_valence_edge_in_hse06_ev": 0.89, "below_conduction_edge_in_hse06_ev": 4.34, "above_valence_edge_in_r2scan_ev": 0.22, "notes_on_hse06": ["Here a carrier lies mainly on the film's atoms beyond the defect's first neighbours at charge +1, in a trap that the film has anyway or that the defect made."]}, {"charges": "0/−1", "above_valence_edge_in_hse06_ev": 4.6, "below_conduction_edge_in_hse06_ev": 0.64, "above_valence_edge_in_r2scan_ev": 3.72, "notes_on_hse06": ["Here a carrier lies mainly on the film's atoms beyond the defect's first neighbours at charge −1, in a trap that the film has anyway or that the defect made."]}], "states_in_hse06": [{"charge": "+1", "unpaired_electrons": 1, "carriers": "some trapped elsewhere in the film", "lowest_of_the_charges_tried_at_fermi_levels": "below 0.89 eV", "formation_energy_in_r2scan_ev": -0.42, "correction_included_in_hse06_ev": 0.16, "bonds_of_the_added_Hf": "O at 2.05, O at 2.08, O at 2.08, O at 2.10, O at 2.13, O at 2.21 Å", "atoms_with_most_spin": [{"atom": "O50", "spin": 0.8, "from_the_added_atom_angstrom": 6.8, "bonds": "Zr at 2.15, Zr at 2.35, Zr at 2.50 Å"}, {"atom": "O26", "spin": 0.18, "from_the_added_atom_angstrom": 7.2, "bonds": "Zr at 2.12, Zr at 2.15, Zr at 2.17 Å"}], "other_minima": [{"uncorrected_energy_over_this_in_hse06_ev": 0.3, "unpaired_electrons": 1}, {"uncorrected_energy_over_this_in_hse06_ev": 0.81, "unpaired_electrons": 1, "carriers": "on or beside the defect"}], "unpaired_electrons_tried_in_either_method": [1], "starts": {"HSE06": 3, "r²SCAN": 8}, "largest_force_ev_per_angstrom": 0.024, "relaxed_positions_of_atoms_that_moved_over_0.15_angstrom": {"O29": [0.37, 0.94, 4.23], "O30": [7.32, 4.14, 10.26], "O39": [5.57, 1.76, 5.38], "O40": [8.41, 4.48, 3.33], "O42": [10.61, 3.79, 4.81], "O50": [8.32, 2.24, 5.17], "O56": [10.54, 5.85, 6.25], "O62": [8.55, 6.64, 4.76], "O67": [6.51, 2.52, 2.19], "Zr89": [9.5, 0.11, 4.59], "Zr91": [8.78, 4.53, 5.37], "Zr100": [8.11, 3.38, 1.46]}}, {"charge": "0", "unpaired_electrons": 0, "lowest_of_the_charges_tried_at_fermi_levels": "above 0.89 eV and below 4.60 eV", "formation_energy_in_r2scan_ev": -0.2, "bonds_of_the_added_Hf": "O at 2.04, O at 2.07, O at 2.08, O at 2.09, O at 2.15, O at 2.20 Å", "unpaired_electrons_tried_in_either_method": [0], "starts": {"HSE06": 1, "r²SCAN": 8}, "largest_force_ev_per_angstrom": 0.021}, {"charge": "−1", "unpaired_electrons": 1, "carriers": "some trapped elsewhere in the film", "lowest_of_the_charges_tried_at_fermi_levels": "above 4.60 eV", "formation_energy_in_r2scan_ev": 3.51, "correction_included_in_hse06_ev": -0.01, "bonds_of_the_added_Hf": "O at 2.05, O at 2.06, O at 2.09, O at 2.09, O at 2.14, O at 2.19 Å", "atoms_with_most_spin": [{"atom": "Zr74", "spin": 0.33, "from_the_added_atom_angstrom": 6.4, "bonds": "O at 2.10, O at 2.13, O at 2.17, O at 2.18, O at 2.19, O at 2.44, O at 2.48 Å"}, {"atom": "Zr103", "spin": 0.26, "from_the_added_atom_angstrom": 5.3, "bonds": "O at 2.03, O at 2.12, O at 2.13, O at 2.16, O at 2.17, O at 2.17 Å"}], "other_minima": [{"uncorrected_energy_over_this_in_hse06_ev": 0.14, "unpaired_electrons": 1}], "unpaired_electrons_tried_in_either_method": [1], "starts": {"HSE06": 2, "r²SCAN": 7}, "largest_force_ev_per_angstrom": 0.027, "relaxed_positions_of_atoms_that_moved_over_0.15_angstrom": {"O18": [5.17, 5.91, 8.69], "O20": [2.65, 5.61, 5.59]}}]}